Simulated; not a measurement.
{"formula": "TlBaMnCl5", "space_group": "C2/c", "property": "magnetic ground state among collinear orders", "method": {"name": "r²SCAN+U+rVV10 (U = 1.7 eV on Mn)", "program": "dft", "known_error": "On oxides and halides with a U in our tests, it told rightly whether a magnet has a net moment or is an antiferromagnet in 158 of 184, missed measured ordered moments by 0.3 μB on average, and gave an order to 10 of 11 that really have none. Its competing phases and elements may have used any of our builds. Put on one zero, their energies agreed within 0.13 meV per atom in nine of ten, but about one magnetic run in fifty ended in another state."}, "notes": ["The moments are spins alone, and a site's is that within a sphere whose radius is about 0.4 of its atom's shortest bond.", "A label such as Cl2 counts that element's sites, in the structure's order.", "The values with spin–orbit coupling rest on a further run, with no atom moved and the spins started along c. All the others leave it out.", "In our tests on five chlorides and bromides, the gap in r²SCAN with a U was up to 1.5 eV too narrow.", "With spin–orbit coupling a gap in r²SCAN+U+rVV10 is usually too narrow, so it needn't be nearer the real one than the gap without."], "caution": "Some of these results are doubtful; see the notes after them.", "structure": {"cell": {"a": 8.999, "b": 12.685, "c": 9.956, "beta": 109.08}, "sites": [["Tl", "4e", 0, 0.3605, 0.25], ["Ba", "4a", 0, 0, 0], ["Mn", "4e", 0, 0.6808, 0.25], ["Cl", "4e", 0, 0.1244, 0.25], ["Cl", "8f", 0.1435, 0.2052, 0.6486], ["Cl", "8f", 0.1559, 0.4243, 0.9429]], "relaxed_in": "r²SCAN+U+rVV10 (U = 1.7 eV on Mn)", "starting_structure": "a calculated one from the Alexandria database"}, "values": {"magnetic_order": "antiferromagnetic", "kind_of_order_is_decided_in_this_method": false, "net_moment_μB_per_formula_unit": 0.0, "site_moments_μB": {"Mn": [4.35, -4.35], "Cl2": [0.03, -0.03]}, "with_spin_orbit": {"sizes_of_spin_moments_μB": {"Mn": 4.35}}, "without_it_on_the_same_k_points": {"sizes_of_spin_moments_μB": {"Mn": 4.35}}, "list_of_orders": [{"order": "spins opposed in half of the Mn–Mn pairs at 5.78 Å and none at 6.77 Å", "energy_meV_per_magnetic_atom": -0.2}, {"order": "spins opposed in none of the Mn–Mn pairs at 5.78 Å and half at 6.77 Å", "energy_meV_per_magnetic_atom": -0.2}, {"order": "spins opposed in all of the Mn–Mn pairs at 5.78 Å and half at 6.77 Å", "energy_meV_per_magnetic_atom": -0.2}, {"order": "spins opposed in half of the Mn–Mn pairs at 5.78 Å and all at 6.77 Å", "energy_meV_per_magnetic_atom": -0.2}, {"order": "the ground state's order (spins opposed in all of the Mn–Mn pairs at 5.78 Å and all at 6.77 Å)", "energy_meV_per_magnetic_atom": -0.1}, {"order": "parallel spins", "energy_meV_per_magnetic_atom": 0}]}, "ground_state": {"method": "r²SCAN+U+rVV10", "program": "dft", "energy_above_hull_meV_per_atom": 138}, "notes_on_the_results": {"notes": ["By their coarse meshes of k-points, the list's energies can be several meV off.", "The lowest orders that were compared lie within 1 meV per magnetic atom of each other, so in this method the crystal would order only below about 10 K, if at all, unless other pairs of spins couple more strongly.", "The magnetic order is undecided, since the lowest states are too close to rank with confidence. One of them has a net moment of 5.0 μB per formula unit, and the values are for another. Spins are opposed in all of the Mn–Mn pairs at 5.78 Å and in all at 6.77 Å. The spins form alternating (001) layers, 4.7 Å apart.", "This is the lowest state found from 14 collinear starts. The list's distances and energies, per Mn, are from rougher runs with fewer k-points, on the structure relaxed from parallel spins. With the full k-points, and relaxed only where that promised a gain, this state lies 0.1 meV per Mn below parallel spins. Relaxing this order promised next to no gain, so its structure is the one to which the parallel start relaxed. The order that is lowest in the list has no final run to set against this one, so the pattern of the opposed spins is in doubt. The gap depends on the order: in r²SCAN+U+rVV10 and on the same k-points, another state, with a net moment of 5.0 μB per formula unit, has a gap that is 0.06 eV narrower. In the rougher runs, an opposed order at −0.2 meV per Mn has a gap in r²SCAN+U+rVV10 that is 0.16 eV wider than parallel spins'. The list leaves out further states, from −0.1 up."]}}